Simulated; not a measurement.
{"formula": "Zr5RhZn4", "space_group": "P4/mmm", "property": "plasma frequency and Fermi velocity", "method": {"name": "r²SCAN", "program": "The DFT code and BoltzTraP2 26.3.1", "known_error": "In our tests on 28 metals, its plasma frequencies missed the measured ones by 13% in the median and were mostly too high, most of all in the magnets Fe and FeSn, at 1.7 and 2.6 times the measured."}, "notes": ["BoltzTraP2 interpolated the bands from 1834 irreducible k-points. The sums over the Fermi surface are at 300 K, without spin–orbit coupling. The plasma frequency is Drude's, unscreened. All electrons are taken to have one mean free path λ, which isn't calculated. Correlations that make electrons heavier are left out."], "values": {"plasma_frequency_eV": 2.67, "rms_fermi_velocity_1e5_m_per_s": 3.33, "resistivity_times_mean_free_path_1e-16_ohm_m2": 24.6, "lowest_plasma_frequency_eV": 1.93, "highest_plasma_frequency_eV": 2.97, "resistivity_times_mean_free_path_along_best_axis_1e-16_ohm_m2": 20.5, "resistivity_times_mean_free_path_along_worst_axis_1e-16_ohm_m2": 41.3}, "structure": {"cell": {"a": 3.334, "c": 16.378}, "sites": [["Zr", "1a", 0, 0, 0], ["Zr", "2g", 0, 0, 0.2018], ["Zr", "2g", 0, 0, 0.4035], ["Rh", "1d", 0.5, 0.5, 0.5], ["Zn", "2h", 0.5, 0.5, 0.1007], ["Zn", "2h", 0.5, 0.5, 0.3023]], "relaxed_in": "r²SCAN", "starting_structure": "a calculated one from the Alexandria database"}, "ground_state": {"method": "r²SCAN", "program": "dft", "energy_above_hull_meV_per_atom": 20, "magnetic_order": "none"}, "notes_on_the_results": {"notes": ["The plasma frequency is 2.97 eV in the ab plane and 1.93 along c, with a root mean square of 2.67. On their own k-mesh, these sums have 0.45 states per eV and atom at the Fermi level.", "The resistivity times λ is 20.5 × 10⁻¹⁶ Ω m² in the ab plane and 41.3 along c, with a harmonic mean of 24.6."]}, "run_times": {"this_property": ["r²SCAN single point with band energies (10 atoms, 288 k-points, bands at 56 k-points): 14 s on 4 vCPUs (AMD EPYC).", "r²SCAN single point with band energies, 9 runs (10 atoms, 288 k-points): from 10 s (bands at 128 k-points) to 25 s (bands at 917 k-points) on 16 vCPUs (AMD EPYC), summing to 2.8 min.", "BoltzTraP2, band interpolation and Boltzmann transport, 5 runs (10 atoms, 8 bands): from 3 s (56 irreducible k-points) to 22 s (1,834 irreducible k-points) on 4 vCPUs (AMD EPYC), summing to 37 s.", "Together these used 47 vCPU-minutes."]}}